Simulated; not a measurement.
{"formula": "HfAuAl", "space_group": "F-43m", "property": "Pockels effect", "method": {"name": "r²SCAN perturbation theory for χ⁽²⁾, the Raman tensors, the Born charges and the vibrations at Γ, in a clamped cell at 0 K and at low optical frequency", "program": "The DFT code, with our own scripts for combining those by Veithen, Gonze and Ghosez's formula", "known_error": "In our tests on three crystals whose gaps in r²SCAN are under 1.5 eV, CdSe's r was 0.9 times the measured one, GaAs's 1.4 times, and CuCl's had the wrong sign."}, "notes": ["r is in Voigt's notation, with x, y and z along a, b and c. Symmetry gives the entries that aren't listed, and all change sign in the inverted crystal.", "Each largest value is over all polarisations of the light and directions of the field. The field's sense, which isn't given, is the one that makes r positive, and its parts' signs follow that.", "A field E changes the refractive index n by −n³rE/2.", "A direction in square brackets is a lattice vector's.", "The values leave out spin–orbit coupling.", "The remaining notes are on the crystal's structure and ground state.", "In an intermetallic compound, boride, carbide or silicide of a transition metal, the gap in r²SCAN can be too wide as well as too narrow."], "caution": "The crystal's structure or ground state is in some doubt; see the notes after the results.", "structure": {"cell": {"a": 6.25}, "sites": [["Hf", "4a", 0, 0, 0], ["Au", "4c", 0.25, 0.25, 0.25], ["Al", "4b", 0.5, 0.5, 0.5]], "relaxed_in": "r²SCAN", "starting_structure": "a calculated one from the Alexandria database"}, "values": {"largest_r_pm_per_V": 2.72, "largest_n3r_pm_per_V": 202, "largest_n3r_over_the_permittivity_along_the_field_pm_per_V": 9.65, "of_the_largest_r": {"light_polarised": "along [111]", "field": "along [111]", "electrons_part_pm_per_V": 3.05, "ions_part_pm_per_V": -0.33, "clamped_permittivity_along_the_field": 20.9, "vibrations_that_give_most": [{"frequency_cm-1": 163, "part_pm_per_V": -0.57, "kinetic_energy": "53% on Hf and 47% on Au"}, {"frequency_cm-1": 259, "part_pm_per_V": 0.24, "kinetic_energy": "93% on Al"}]}, "r_pm_per_V": {"r41": 2.36}, "electrons_parts_pm_per_V": {"r41": 2.64}, "ions_parts_pm_per_V": {"r41": -0.29}, "refractive_index": 4.204}, "ground_state": {"method": "r²SCAN", "program": "dft", "energy_above_hull_meV_per_atom": 26, "magnetic_order": "none"}, "notes_on_the_results": {"notes": ["The electrons' response keeps r²SCAN's own gap, which is about 0.9 eV on its k-mesh, though a mesh can miss the band edges. The cell is clamped, as above its acoustic resonances, so the part that a piezoelectric strain adds is left out.", "The product n³r is largest for about the same light and field as r.", "The ratio of n³r to the clamped permittivity along the field is largest for about the same light and field as r.", "The remaining notes are on the crystal's structure and ground state.", "The crystal lies 26 meV per atom above another structure of this formula, one from our own calculations in space group P-62m."]}, "run_times": {"this_property": ["r²SCAN DFPT Raman tensors and χ⁽²⁾ with their ground state (3 atoms, 5×5×5 k-mesh, 10×10×10 k-mesh for the density and further k-points of its own for the field's response): 74 s on 16 vCPUs (Intel Xeon).", "r²SCAN DFPT Γ-point phonons, permittivity and Born charges with their ground state (3 atoms, 7×7×7 k-mesh, 10×10×10 k-mesh for the density and further k-points of its own for the field's response): 32 s on 4 vCPUs (Intel Xeon).", "Together these used 22 vCPU-minutes."]}}